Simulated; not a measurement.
{"formula": "Ba2Cu2F7", "space_group": "P-1", "property": "magnetic ordering temperature, exchange couplings and magnons", "method": {"name": "r²SCAN+U (U = 3 eV on Cu) fit to collinear orders' energies, with a classical Monte Carlo", "program": "The DFT code and UppASD 6.0.2", "known_error": "Our tests had too few crystals with such spins to give its error."}, "notes": ["These values belong to the calculated collinear order, which may well not be the real one, and another order would have others.", "The couplings are from the energies of collinear orders, with the relaxed crystal held. 16 runs were made, in cells of up to 22 atoms. The k-meshes have 50 to 100 points.", "The Curie–Weiss temperature is much rougher than an ordering temperature, and can have the wrong sign where couplings compete.", "With the same couplings, quantum spins S would have mean-field and Curie–Weiss temperatures (S + 1)/S times as large as these classical ones.", "With a U the couplings and magnons may still be too strong. Classical spins order too low, which can hide that in the temperature.", "The remaining notes are on the crystal's structure and ground state.", "In our tests on five chlorides and bromides, the gap in r²SCAN with a U was up to 1.5 eV too narrow. We have tested no fluoride, whose gap may be several eV too narrow.", "r²SCAN+U can choose the wrong magnetic order, or give one to a crystal that really has none."], "caution": "The crystal's structure or ground state is in some doubt; see the notes after the results.", "structure": {"cell": {"a": 5.041, "b": 6.134, "c": 6.679, "alpha": 66.56, "beta": 82.41, "gamma": 82.71}, "sites": [["Ba", "2i", 0.25, 0.6139, 0.2327], ["Cu", "2i", 0.2272, 0.9975, 0.6469], ["F", "1a", 0, 0, 0], ["F", "2i", 0.0542, 0.7777, 0.5577], ["F", "2i", 0.3248, 0.3006, 0.6439], ["F", "2i", 0.4809, 0.7547, 0.828]], "relaxed_in": "r²SCAN+U (U = 3 eV on Cu)", "starting_structure": "a calculated one from the Alexandria database"}, "values": {"curie_temperature_K": null}, "ground_state": {"method": "r²SCAN+U", "program": "dft", "energy_above_hull_meV_per_atom": 147, "magnetic_order": "ferromagnetic", "kind_of_order_is_decided_in_this_method": false}, "notes_on_the_results": {"notes": ["Without a U, this fit gave KCuF₃ five times its measured temperature, so with spins on Cu none of the figures below is given as a value.", "They are fitted to E = −Σ J e·e over pairs of unit vectors, so a positive J favours parallel spins. There are 7 couplings, out to 6.1 Å, which take in those of longer bonds. Of the couplings, 4 are too small to tell from none, and taken as none. The fit misses the energies by 0.35 meV per spin, where those energies span 73 meV per spin. The spins are Cu 0.5 μB, by the orders' net moments.", "The chief couplings in meV, each with the first atom's number of such neighbours: Cu–Cu +68.6 (1 at 3.20 Å), +3.5 (1 at 5.92 Å), −1.4 (2 at 6.13 Å).", "All of one atom's couplings add up to: Cu +69.1 meV.", "In the model this order is stable against every small turn, so no spiral, canting or other order lies lower.", "In a classical Monte Carlo (UppASD) it is disordered even at a twenty-fifth of the 267 K of mean field, so no ordering temperature or magnons are given. Its couplings of over a twentieth of the strongest join the spins only into chains. The Curie–Weiss temperature is +267 K for these classical spins.", "The remaining notes are on the crystal's structure and ground state.", "The lowest calculated mixture of competing phases rests on the fitted energy of Cu, with which that metal's compounds are usually off by 0.1 eV for each of its atoms, and seldom by over 0.3. Alloys and other metal-rich compounds of Cu are left out in r²SCAN+U, and one of them might lower the mixture.", "The magnetic order is undecided, since the lowest states are too close to rank with confidence."]}, "run_times": {"this_property": ["r²SCAN+U single point, 16 runs (spin-polarised): from 8 s to 23 s (both of those: 22 atoms, 60 k-points) on 16 vCPUs (AMD EPYC), summing to 4.1 min.", "UppASD, classical Heisenberg Monte Carlo temperature scan with the model's ground state and spin waves (2 spins and 4 couplings per cell, supercells of some thousands of spins): 8 s on 16 vCPUs (AMD EPYC).", "Together these used 68 vCPU-minutes."]}}